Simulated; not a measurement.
{"formula": "Hf2MoIr", "space_group": "P4/mmm", "property": "Bader charges", "method": {"name": "r²SCAN, with Bader's analysis of the density", "program": "our DFT code", "known_error": "In our tests on over 100 crystals, our DFT code's and VASP's mean charges of an element differed by 0.01 e in the median, and by about 0.3 e at most, in perchlorates, where our DFT code's match a calculation with all the electrons."}, "notes": ["A Bader charge is not an oxidation state: in a salt it's usually smaller, and in an alloy it also counts how the atoms share the space.", "Our own script averages the atoms' charges, and gives any maximum of the density on a bond between two like atoms of a non-metal or metalloid to those atoms.", "Electrons between the atoms, as in an electride, count as an atom's unless the density has a maximum there.", "The values leave out spin–orbit coupling."], "caution": "The crystal's structure or ground state is in some doubt; see the notes after the results.", "values": {"mean_charges_e": {"Hf": 1.43, "Mo": -0.79, "Ir": -2.07}, "mean_basin_volumes_Å3": {"Hf": 13.3, "Mo": 19.6, "Ir": 23.9}}, "structure": {"cell": {"a": 4.636, "c": 3.263}, "sites": [["Hf", "2e", 0, 0.5, 0.5], ["Mo", "1a", 0, 0, 0], ["Ir", "1c", 0.5, 0.5, 0]], "relaxed_in": "r²SCAN", "starting_structure": "a calculated one from the Open Quantum Materials Database"}, "ground_state": {"method": "r²SCAN", "program": "our DFT code", "energy_above_hull_meV_per_atom": 25, "magnetic_order": "none"}, "notes_on_the_results": {"notes": ["The remaining notes are on the crystal's structure and ground state.", "Another structure of this formula, one from the Materials Project in space group Fm-3m, lies 13 meV per atom below the crystal."]}, "run_times": {"this_property": ["Our DFT code, r²SCAN single point with Bader charges (4 atoms, 2,800 k-points): 28 s on 4 vCPUs (AMD EPYC)."]}}